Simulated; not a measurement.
{"formula": "KRuTeO6", "space_group": "P312", "property": "band gap", "method": {"name": "HSE06, without phonons or spin–orbit coupling", "program": "dft", "known_error": "In our one test on a magnet of a 4d or 5d metal HSE06's gap was about 2 eV wider than the measured one, and in 44 magnetic insulators of 3d metals it missed by 0.7 eV on average."}, "notes": ["Whether the gap is direct is judged in the zone of the magnetic cell, which is twice as large as the crystal's primitive cell and folds its bands.", "Spin–orbit coupling, which is left out, may change this gap.", "The remaining notes are on the crystal's structure and ground state.", "The magnetic orders were compared without spin–orbit coupling, which is strong on Ru, and can change which is lowest.", "r²SCAN can choose the wrong magnetic order, or give one to a crystal that really has none."], "caution": "The crystal's structure or ground state is in some doubt; see the notes after the results.", "structure": {"cell": {"a": 5.19, "c": 5.983}, "sites": [["K", "1a", 0, 0, 0], ["Ru", "1d", "1/3", "2/3", 0.5], ["Te", "1f", "2/3", "1/3", 0.5], ["O", "6l", 0.3793, 0.0019, 0.6799]], "relaxed_in": "r²SCAN", "starting_structure": "a calculated one from the Alexandria database"}, "values": {"band_gap_eV": 2.38, "gap_type": "indirect", "least_direct_gap_eV": 2.43, "band_gap_with_spin_orbit_eV": null}, "ground_state": {"method": "r²SCAN", "program": "dft", "energy_above_hull_meV_per_atom": 0, "band_gap_eV": 1.06, "band_gap_with_spin_orbit_eV": 1.04, "magnetic_order": "antiferromagnetic"}, "notes_on_the_results": {"notes": ["HSE06 with spin–orbit coupling isn't set up here for magnets. The change that the coupling makes in r²SCAN would leave a gap of 2.37 eV, but what it does to this partly filled shell there needn't hold in HSE06.", "The remaining notes are on the crystal's structure and ground state.", "A non-collinear magnetic order, of which none was calculated, is likely to be lower."]}, "run_times": {"this_property": ["HSE06 single point with band energies (18 atoms, 36 k-points, bands at 6 k-points, spin-polarised): 51 s on 16 vCPUs (AMD EPYC)."]}}